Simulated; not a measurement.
{"formula": "TmCo3B2", "space_group": "P6/mmm", "property": "relaxed structure and formation energy", "method": {"name": "r²SCAN", "program": "our DFT code", "known_error": "On magnetic metals in our tests, it missed measured formation enthalpies by 0.08 eV per atom and volumes by 2% on average. Its competing phases and elements may have used one too. Put on one zero, their energies agreed within 0.13 meV per atom in nine of ten, but about one magnetic run in fifty ended in another state."}, "notes": ["A learned potential took the relaxation's first steps, and DFT finished it. No distortion of lower symmetry was looked for, except any that an order of spins or orbitals brings, so the crystal may be unstable against one.", "The hull is built from a list of measured and predicted phases of these elements, in the same method. Most of those were relaxed by a learned potential and then loosely by DFT, which in a few left the potential's cell as it was.", "The states at the Fermi level are averaged over about 0.1 eV.", "The formation energy is relative to hcp Tm (taken without spin, though weak 5d moments would lower it by about 25 meV per atom), ferromagnetic fcc Co (lower in r²SCAN than its usual form) and α-rhombohedral B.", "Our list of phases has no other structure of this formula, so none was compared.", "Tm is calculated as trivalent, with its 4f electrons held in the core, so their moment and levels are left out. Its PAW file is pslibrary's, regenerated with an added f projector that was set by agreement with VASP.", "Holding 4f in the core leaves false steps in formation energy from one lanthanide to the next. The energy above the hull mostly cancels these steps. r²SCAN puts the magnetic metals Cr, Fe and Co too low in energy beside many of their compounds, so one that has been made can seem unstable, most of all where that element is among its competing phases. In our tests, the formation energies of CoSb, Co₂P, Zr₂Co, HfCo₂, FeGe, FeSi and Cr₃Si lay about 0.1 to 0.2 eV per atom above measured ones, but those of Pt's alloys with Cr or Fe (CrPt₃, FePt, FePt₃ and Fe₃Pt) lay about as far below. A frozen 4f shell overstates the lanthanides' contraction. In our r²SCAN tests against measured cells, insulators' volumes were typically 2% too large with Pr or Nd and 1 to 2% too small with Dy to Tm, against 0.5% too large with Y, La or Lu.", "r²SCAN can give a metal moments that are too large, or that the real one lacks, and can choose the wrong order."], "caution": "Some of these results are doubtful; see the notes after them.", "values": {"formation_energy_eV_per_atom": -0.462, "energy_above_hull_meV_per_atom": 8, "band_gap_eV": 0.0, "states_at_fermi_level_per_eV_per_atom": 0.34, "unenhanced_sommerfeld_coefficient_mJ_per_K2_per_mol_of_atoms": 0.8, "density_g_per_cm3": 9.69, "volume_Å3_per_atom": 10.5, "magnetic_order_without_4f_moments": "ferrimagnetic", "kind_of_order_is_decided_in_this_method": false, "net_moment_without_4f_moments_μB_per_formula_unit": 0.27, "dimensions_of_bonding": 3, "is_polar": false, "nearest_neighbours_Å": {"Co–B": 2.05, "Tm–B": 2.88}, "neighbours": {"Tm": "6 B at 2.88 Å, 12 Co at 2.89 Å and 2 Tm at 2.93 Å", "Co": "4 B at 2.05 Å, 4 Co at 2.49 Å and 4 Tm at 2.89 Å", "B": "6 Co at 2.05 Å and 3 Tm at 2.88 Å [BCo₆Tm₃ tricapped trigonal prism]"}, "lowest_mixture_of_other_formulas": [{"formula": "TmCo2B2", "space_group": "I4/mmm", "share_of_atoms": 0.833, "formation_energy_eV_per_atom": -0.565, "structure_is_by_analogy": true}, {"formula": "Co", "share_of_atoms": 0.167}], "energy_above_that_mixture_meV_per_atom": 8}, "measured": ["Measured at an unlisted temperature: a = 4.991 Å and c = 3.019 Å (Dopovidi Akademii Nauk Ukrains'koi RSR, Seriya A: Fiziko-Tekhnichni ta Matematichni Nauki, page 939, 1969; COD 1510625). The relaxed volume is 3.3% smaller.", "Measured: volume 10.85 Å³/atom (diffraction)."], "structure": {"cell": {"a": 4.984, "c": 2.927}, "sites": [["Tm", "1a", 0, 0, 0], ["Co", "3g", 0.5, 0, 0.5], ["B", "2c", "1/3", "2/3", 0]], "relaxed_in": "r²SCAN", "before_relaxation": {"source": "a measured one from the Crystallography Open Database", "space_group": "P6/mmm", "cell": {"a": 4.991, "c": 3.019}, "sites": [["Tm", "1a", 0, 0, 0], ["Co", "3g", 0.5, 0, 0.5], ["B", "2c", "1/3", "2/3", 0]]}}, "notes_on_the_results": {"notes": ["Another order lies about as low in the rougher runs, and the net moment is small, so the kind of order isn't decided.", "The relaxed crystal is itself among the listed phases, one from the Materials Project, and the Materials Project or the COD lists a sample in its space group."]}, "run_times": {"relaxation_and_ground_state": ["Our DFT code, r²SCAN single point, 7 runs (6 atoms): from 6 s (832 k-points, light settings) to 16 s (1,700 k-points, spin-polarised) on 4 vCPUs (AMD EPYC), summing to 78 s.", "Our DFT code, r²SCAN single point, 3 runs (spin-polarised): from 9 s (6 atoms, 1,700 k-points) to 22 s (12 atoms, 850 k-points) on 16 vCPUs (AMD EPYC), summing to 47 s.", "Our DFT code, r²SCAN relaxation (6 atoms, 768 k-points, spin-polarised, 7 steps): 21 s on 4 vCPUs (AMD EPYC).", "Our DFT code, r²SCAN relaxation, 3 runs (spin-polarised): from 11 s (6 atoms, 1,700 k-points, 5 steps) to 38 s (12 atoms, 850 k-points, 4 steps) on 16 vCPUs (AMD EPYC), summing to 64 s.", "Our DFT code, r²SCAN single point (12 atoms, 448 k-points, spin-polarised, light settings): 27 s on 4 vCPUs (AMD EPYC).", "Our DFT code, r²SCAN single point, 2 runs (12 atoms, spin-polarised, light settings): 21 s (448 k-points) and 43 s (512 k-points) on 16 vCPUs (AMD EPYC).", "Our DFT code, r²SCAN single point with band energies (6 atoms, 1,700 k-points, bands at 544 k-points, spin-polarised): 18 s on 16 vCPUs (AMD EPYC).", "Together these used 60 vCPU-minutes."]}}